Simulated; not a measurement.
{"material": "amorphous SiO₂/largely crystalline HfO₂ with an oxide layer of 75% Mo and 25% Ge", "family": "dipole layers between amorphous silica and largely crystalline hafnia", "design": {"dopant": "Ge", "codopant": "Mo", "share": 75}, "added_cations_1e14_per_cm2": {"Ge": 1.81, "Mo": 5.44}, "method": "Learned potentials made this structure. NEP89 quenched the two films, and PET-MAD relaxed them, and then, with every mass set to 25 u, melted the middle of the stack at 5000 K, held it at 3200 K for 4.5 ps, cooled it to 1400 K in 9 ps and then to 100 K, and relaxed it. r²SCAN at 500 eV (PAW, Γ point, dipole correction) then relaxed it for up to 12 steps, towards 0.12 eV/Å. Atoms tagged 0 stayed where the potentials put them, and those tagged 2 moved as one body. The undoped stacks' and crystalline oxides' values were calculated beforehand in the DFT code, with the same PAW files. A threshold shift is the vacuum step of a blank, which is the same stack with a layer of HfO₂, less this stack's.", "check_against_measurements": "This method missed its check: for six elements, differences between mean shifts were 0.32 V off, where 0.25 was allowed and predicting no change gives 0.44. That supports a large change's direction, and not its size. The other quantities are unchecked. No measured shift was compared for Ge. No measured shift was compared for Mo.", "limits": "There is no silicon channel, gate metal or fixed charge, and the layer was put at the interface by hand. The potentials have no explicit long-range electrostatics. PET-MAD's energies favour large dipoles more than r²SCAN's do, so it probably exaggerates differences between layers. The slab's free faces can set its gap. The melt's height is fixed by an assumed volume for each oxide, which the added thickness mostly repeats.", "note": "This is one small glass. Its step scatters from glass to glass by 0.6 to 1.2 V, depending on the layer, so only the mean of many is a prediction. A state's shares are as the DFT code divides it among the atoms, and another division would give other shares.", "zero_of_the_shifts": "The blank only adds HfO₂ to HfO₂, which should shift nothing, yet its vacuum step lies 0.26 ± 0.05 V from that of the stack with no layer, for an unknown cause. So the zero of these shifts is unsure by about that much, and those from the blank were mostly more negative than the measured ones. This layer's mean shift is negative from the blank and positive from the stack with no layer, so the calculation doesn't show which way it moves a threshold.", "threshold_shift_of_all_cells_V": {"mean": -0.179, "standard_error": 0.084, "cells": 123, "mean_from_the_stack_with_no_layer": 0.086}, "r2SCAN": {"vacuum_step_hafnia_less_silica_eV": -1.02, "slab_gap_eV": 2.382, "highest_filled_state_shares": {"O": 0.96, "Si": 0.0, "Hf": 0.04, "Ge": 0.0, "Mo": 0.0}, "lowest_empty_state_shares": {"O": 0.39, "Si": 0.0, "Hf": 0.03, "Ge": 0.01, "Mo": 0.57}, "threshold_shift_V": -0.588, "largest_force_left_eV_per_angstrom": 0.076, "dopants": {"Ge": {"effective_coordination_number": 3.93, "oxygen_bond_angstrom": 1.75, "share_of_its_oxygens_on_Si": 0.0, "share_of_its_oxygens_on_Hf": 0.62}, "Mo": {"effective_coordination_number": 4.11, "oxygen_bond_angstrom": 1.799, "share_of_its_oxygens_on_Si": 0.04, "share_of_its_oxygens_on_Hf": 0.58}}, "Si_O_Si_bridges": 47, "oxygens_on_one_Si": 2, "O_O_bonds": 0}, "structure_from_the_learned_potentials": {"cell_angstrom": [10.5, 10.5, 30.0], "elements": "O O O Si O Si O Si O O O Si Si O Si O Si O O Si O O O Si Si O O O Si Si O Si O Si O Si O Si O Si O O Si O Si O O O O Si O O O O O O O O O O Si O Si O Si O O O O O Si O Hf Hf O Hf O O O O O O Hf O Hf Hf O Hf O Hf O O O O O Hf Hf Hf O O Hf O Hf O O O O Hf Hf O O O Hf O O O Hf O O Hf O O O Hf O O O O O O Hf O Hf O O O Hf O O Hf O O Hf O Ge Mo O O Mo O O Mo O O O O Mo O O O O O O Mo O O O O O Mo O O O Ge", "tags": "111010011010001111101001000000111001010101100100101101010011110010001110222112122122121111221112111212121121212122121122212221212111212212121221111111111111111111111111111111", "positions_angstrom": [[2.741, 5.782, 9.76], [3.752, 1.773, 11.707], [4.322, 0.349, 9.558], [3.048, 6.274, 8.272], [5.983, 6.313, 9.852], [3.704, 4.766, 5.807], [3.866, 1.414, 7.317], [4.192, 0.303, 11.186], [8.7, 8.117, 13.417], [5.513, 8.206, 5.192], [6.756, 5.148, 11.95], [8.765, 9.824, 6.125], [5.03, 0.634, 8.134], [2.208, 0.648, 5.368], [1.938, 8.776, 11.343], [5.643, 10.338, 11.708], [5.674, 7.474, 8.775], [8.054, 9.733, 11.166], [8.492, 1.465, 9.629], [8.962, 6.721, 6.316], [4.407, 6.619, 11.86], [8.94, 5.704, 7.596], [10.147, 10.12, 5.28], [3.034, 5.978, 11.339], [7.987, 1.631, 8.111], [7.657, 6.452, 5.345], [0.04, 3.918, 8.753], [5.44, 9.821, 7.243], [5.764, 9.775, 5.636], [8.961, 4.293, 8.392], [3.19, 9.685, 11.816], [6.584, 9.178, 11.098], [0.946, 1.341, 9.172], [3.611, 1.467, 5.717], [2.461, 5.691, 5.204], [5.956, 6.45, 11.481], [8.666, 0.412, 7.314], [9.487, 2.589, 12.092], [1.766, 6.825, 7.451], [0.878, 10.221, 8.932], [6.324, 6.992, 7.389], [7.889, 4.331, 9.627], [3.746, 3.226, 10.96], [6.371, 1.542, 8.184], [6.106, 6.777, 5.784], [9.709, 0.988, 11.844], [8.414, 3.063, 7.462], [5.112, 5.533, 5.381], [1.836, 9.209, 9.783], [1.471, 6.856, 5.842], [6.196, 8.819, 9.54], [9.944, 9.828, 9.554], [4.819, 0.511, 5.04], [3.149, 4.443, 11.897], [8.879, 8.308, 6.721], [5.366, 3.449, 10.558], [3.632, 4.993, 7.427], [3.628, 3.132, 5.394], [1.995, 7.184, 11.706], [0.185, 3.178, 11.132], [9.082, 0.258, 10.545], [6.592, 7.833, 11.964], [1.202, 9.896, 5.787], [1.726, 8.403, 5.307], [6.953, 3.909, 10.912], [1.096, 9.805, 7.391], [4.09, 7.516, 8.47], [7.354, 10.024, 5.308], [7.909, 2.894, 11.734], [2.57, 3.142, 9.804], [0.946, 2.904, 9.71], [10.402, 6.494, 5.574], [4.227, 9.33, 24.526], [9.484, 9.325, 24.538], [5.374, 0.577, 24.96], [8.05, 9.562, 20.629], [1.829, 4.101, 21.286], [0.448, 2.325, 23.141], [5.891, 6.247, 14.494], [5.7, 5.829, 23.141], [5.37, 4.08, 24.955], [7.5, 2.74, 19.104], [4.223, 5.826, 24.525], [8.23, 2.325, 22.955], [8.492, 2.233, 20.938], [1.565, 0.577, 23.423], [7.092, 4.003, 21.339], [6.103, 7.239, 19.259], [10.288, 10.092, 17.536], [8.463, 5.653, 20.891], [0.451, 9.326, 23.143], [8.225, 5.828, 22.954], [1.623, 0.945, 21.158], [9.621, 3.935, 20.869], [4.414, 3.878, 21.053], [1.56, 7.576, 23.419], [0.968, 0.401, 16.084], [3.035, 2.402, 20.868], [10.034, 6.139, 19.814], [2.934, 0.582, 24.898], [0.512, 0.243, 19.663], [0.127, 7.571, 24.953], [3.225, 5.758, 20.818], [5.37, 7.577, 24.956], [4.79, 5.656, 19.388], [7.046, 0.697, 21.322], [8.188, 0.577, 24.916], [5.886, 4.007, 19.662], [4.225, 2.326, 24.528], [7.302, 7.531, 21.15], [2.973, 5.823, 22.936], [0.59, 9.177, 12.174], [1.561, 4.075, 23.421], [2.979, 9.338, 22.938], [1.071, 5.067, 15.22], [5.705, 9.33, 23.146], [0.57, 4.253, 19.366], [5.097, 9.069, 15.105], [2.93, 4.078, 24.894], [9.482, 2.322, 24.538], [0.445, 5.824, 23.138], [2.247, 2.984, 19.07], [8.185, 7.577, 24.911], [6.815, 4.077, 23.437], [0.127, 4.074, 24.955], [4.074, 0.633, 20.261], [2.978, 2.324, 22.937], [7.936, 8.225, 18.716], [2.931, 7.579, 24.888], [9.538, 0.546, 21.073], [0.964, 7.535, 19.527], [0.795, 7.197, 17.478], [9.479, 5.823, 24.537], [4.167, 7.796, 20.209], [8.184, 4.076, 24.911], [8.234, 9.334, 22.955], [10.084, 3.465, 15.469], [0.131, 0.574, 24.958], [2.065, 0.932, 17.758], [6.82, 0.578, 23.44], [5.904, 7.181, 17.277], [5.704, 2.327, 23.147], [6.815, 7.578, 23.438], [1.806, 7.254, 21.309], [8.598, 1.813, 18.086], [10.215, 8.724, 13.74], [9.175, 7.88, 16.211], [10.074, 10.227, 14.708], [5.108, 7.231, 15.623], [7.44, 9.93, 16.356], [4.235, 1.309, 16.198], [0.094, 6.206, 16.121], [7.273, 5.537, 19.292], [10.09, 2.128, 19.068], [0.052, 4.515, 17.469], [8.831, 2.181, 16.448], [4.08, 9.532, 19.517], [2.435, 9.833, 15.349], [2.028, 5.721, 19.247], [5.93, 9.361, 19.703], [2.148, 9.322, 19.468], [3.099, 3.819, 16.605], [4.174, 9.502, 17.71], [8.602, 9.15, 17.29], [8.211, 0.223, 18.751], [10.072, 8.939, 20.031], [9.692, 3.072, 13.6], [4.776, 2.684, 18.523], [1.111, 2.237, 15.566], [3.32, 2.416, 17.477], [3.502, 6.72, 15.786], [9.066, 5.394, 15.703], [0.622, 7.48, 14.631], [4.014, 10.089, 15.99]]}, "structure_after_r2SCAN": {"cell_angstrom": [10.5, 10.5, 30.0], "elements": "O O O Si O Si O Si O O O Si Si O Si O Si O O Si O O O Si Si O O O Si Si O Si O Si O Si O Si O Si O O Si O Si O O O O Si O O O O O O O O O O Si O Si O Si O O O O O Si O Hf Hf O Hf O O O O O O Hf O Hf Hf O Hf O Hf O O O O O Hf Hf Hf O O Hf O Hf O O O O Hf Hf O O O Hf O O O Hf O O Hf O O O Hf O O O O O O Hf O Hf O O O Hf O O Hf O O Hf O Ge Mo O O Mo O O Mo O O O O Mo O O O O O O Mo O O O O O Mo O O O Ge", "tags": "111010011010001111101001000000111001010101100100101101010011110010001110222112122122121111221112111212121121212122121122212221212111212212121221111111111111111111111111111111", "positions_angstrom": [[2.764, 5.778, 9.762], [3.778, 1.768, 11.709], [4.333, 0.343, 9.56], [3.048, 6.274, 8.272], [5.993, 6.305, 9.846], [3.704, 4.766, 5.807], [3.866, 1.414, 7.317], [4.204, 0.294, 11.188], [8.816, 8.286, 13.684], [5.513, 8.206, 5.192], [6.784, 5.149, 11.956], [8.765, 9.824, 6.125], [5.03, 0.634, 8.134], [2.208, 0.648, 5.368], [1.942, 8.774, 11.342], [5.644, 10.303, 11.714], [5.677, 7.471, 8.777], [8.067, 9.782, 11.185], [8.493, 1.49, 9.636], [8.962, 6.721, 6.316], [4.457, 6.637, 11.862], [8.94, 5.704, 7.596], [10.147, 10.12, 5.28], [3.085, 5.986, 11.336], [7.987, 1.631, 8.111], [7.657, 6.452, 5.345], [0.04, 3.918, 8.753], [5.44, 9.821, 7.243], [5.764, 9.775, 5.636], [8.961, 4.293, 8.392], [3.18, 9.699, 11.814], [6.621, 9.174, 11.102], [0.978, 1.356, 9.163], [3.611, 1.467, 5.717], [2.461, 5.691, 5.204], [6.004, 6.453, 11.473], [8.666, 0.412, 7.314], [9.58, 2.624, 12.122], [1.766, 6.825, 7.451], [0.888, 10.234, 8.932], [6.324, 6.992, 7.389], [7.911, 4.333, 9.642], [3.791, 3.221, 10.964], [6.371, 1.542, 8.184], [6.106, 6.777, 5.784], [9.762, 1.019, 11.855], [8.414, 3.063, 7.462], [5.112, 5.533, 5.381], [1.83, 9.21, 9.785], [1.471, 6.856, 5.842], [6.218, 8.809, 9.547], [9.954, 9.866, 9.565], [4.819, 0.511, 5.04], [3.214, 4.451, 11.892], [8.879, 8.308, 6.721], [5.42, 3.424, 10.588], [3.632, 4.993, 7.427], [3.628, 3.132, 5.394], [2.042, 7.187, 11.689], [0.258, 3.199, 11.136], [9.102, 0.298, 10.564], [6.686, 7.817, 11.954], [1.202, 9.896, 5.787], [1.726, 8.403, 5.307], [7.003, 3.899, 10.939], [1.096, 9.805, 7.391], [4.09, 7.516, 8.47], [7.354, 10.024, 5.308], [8.002, 2.939, 11.787], [2.613, 3.146, 9.803], [0.983, 2.92, 9.699], [10.402, 6.494, 5.574], [4.971, 9.362, 24.608], [10.228, 9.357, 24.62], [6.118, 0.609, 25.042], [8.78, 9.597, 20.724], [2.546, 4.15, 21.361], [1.191, 2.357, 23.224], [6.415, 6.3, 14.595], [6.443, 5.861, 23.223], [6.114, 4.112, 25.037], [8.196, 2.76, 19.208], [4.967, 5.858, 24.607], [8.974, 2.357, 23.037], [9.222, 2.27, 21.029], [2.309, 0.609, 23.506], [7.827, 4.042, 21.425], [6.788, 7.291, 19.339], [10.962, 10.149, 17.567], [9.179, 5.693, 20.96], [1.194, 9.358, 23.225], [8.969, 5.86, 23.036], [2.341, 0.959, 21.23], [10.337, 3.973, 20.904], [5.141, 3.857, 21.112], [2.304, 7.608, 23.502], [1.572, 0.496, 16.044], [3.722, 2.438, 20.949], [10.762, 6.196, 19.903], [3.678, 0.614, 24.981], [1.212, 0.284, 19.727], [0.871, 7.603, 25.035], [3.907, 5.784, 20.89], [6.113, 7.609, 25.039], [5.51, 5.707, 19.545], [7.775, 0.726, 21.398], [8.932, 0.609, 24.999], [6.603, 4.047, 19.743], [4.968, 2.358, 24.61], [8.018, 7.577, 21.235], [3.716, 5.855, 23.018], [0.596, 9.146, 12.195], [2.305, 4.107, 23.503], [3.722, 9.37, 23.02], [1.526, 5.079, 15.182], [6.449, 9.362, 23.228], [1.264, 4.303, 19.381], [5.763, 9.18, 15.114], [3.674, 4.11, 24.976], [10.226, 2.354, 24.62], [1.189, 5.856, 23.22], [2.957, 3.013, 19.144], [8.928, 7.609, 24.993], [7.559, 4.109, 23.519], [0.87, 4.106, 25.038], [4.756, 0.737, 20.204], [3.721, 2.356, 23.019], [8.642, 8.256, 18.79], [3.674, 7.611, 24.971], [10.27, 0.581, 21.167], [1.695, 7.577, 19.556], [1.394, 7.173, 17.494], [10.223, 5.855, 24.619], [4.814, 7.869, 20.156], [8.928, 4.108, 24.993], [8.978, 9.366, 23.037], [10.542, 3.501, 15.414], [0.875, 0.606, 25.04], [2.692, 1.092, 17.665], [7.563, 0.61, 23.522], [6.552, 7.263, 17.364], [6.448, 2.359, 23.229], [7.558, 7.61, 23.52], [2.52, 7.294, 21.357], [9.285, 1.852, 18.175], [10.418, 8.722, 13.866], [9.774, 7.936, 16.251], [10.592, 10.23, 14.812], [5.733, 7.36, 15.716], [8.078, 10.004, 16.501], [4.904, 1.43, 16.18], [0.61, 6.218, 16.162], [7.982, 5.588, 19.371], [10.793, 2.153, 19.127], [0.664, 4.53, 17.522], [9.438, 2.21, 16.528], [4.784, 9.617, 19.485], [3.079, 9.963, 15.342], [2.742, 5.757, 19.287], [6.62, 9.414, 19.739], [2.84, 9.4, 19.453], [3.62, 3.856, 16.609], [4.849, 9.618, 17.674], [9.272, 9.214, 17.379], [8.931, 0.257, 18.858], [10.786, 8.98, 20.072], [9.868, 3.122, 13.619], [5.494, 2.881, 18.463], [1.548, 2.275, 15.362], [4.006, 2.505, 17.494], [4.104, 6.943, 15.908], [9.554, 5.411, 15.874], [0.936, 7.413, 14.533], [4.664, 10.216, 15.967]]}, "run_times": ["melt and quench of 2 cells with the learned potential PET-MAD, 64 runs (174 atoms): 3,781 to 7,024 s each on 4 vCPUs (AMD EPYC, Intel Xeon).", "r²SCAN relaxation, 128 runs (174 atoms): 132 to 1,080 s each on 16 vCPUs (AMD EPYC, Intel Xeon).", "HSE06 single point, 3 runs (174 atoms): 662 to 1,084 s each on 16 vCPUs (AMD EPYC, Intel Xeon)."]}